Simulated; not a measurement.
{"formula": "YNi5P2", "space_group": "Immm", "property": "optical response and colour of a metal", "method": {"name": "r²SCAN", "program": "dft", "known_error": "In our tests on 21 metals, its reflectance near 633 nm missed the measured one by 4 percentage points in the median, but by 19 to 28 in copper, TiN and AuAl₂, and in an earlier test by 38 in VN."}, "notes": ["The spectrum is that of independent particles, without local fields or spin–orbit coupling. The free electrons' damping isn't calculated, but taken as 0.1 eV. The transitions between bands are smeared by 0.1 eV, and their lifetimes, which would smooth peaks and dips, are left out.", "A reflectance is a flat surface's at normal incidence, and the colour is that of its mirror reflection in daylight. They and ε are means over polarisations. The film is free-standing and has that mean ε, and the sunlight is AM1.5G. The sphere is far smaller than the wavelength, and a value for a range is a mean over photon energy.", "These are the figures of the magnetic order that is given, and can change much with that order. The plasma energy and colour can be far off if the moments are false.", "The lowest plasmon is taken as the first energy at which ε₁ rises through zero with an ε₂ under 2, or under 5 if that zero is sharp. The strongest peak of energy loss can lie far higher. Over 8 eV ε₁ often grazes zero, so the plasmon can be many eV wide, and another zero could have counted. Its energy hasn't been tested against measurement."], "caution": "The crystal's structure or ground state is in some doubt; see the notes after the results.", "values": {"unscreened_plasma_energy_of_free_electrons_eV": 3.24, "least_unscreened_plasma_energy_over_polarisations_eV": 2.98, "polarisation_of_plasmon_and_onset": "along c", "lowest_plasmon_eV": 19.11, "interband_onset_eV": null, "reflectance_percent": {"450 nm": 42, "550 nm": 50, "633 nm": 55, "650 nm": 56}, "permittivity_at_633_nm": {"ε1": -3.6, "ε2": 15}, "interband_ε2": {"0.5 eV": 67, "0.75 eV": 39, "1 eV": 33, "1.25 eV": 28, "1.5 eV": 23, "2 eV": 14, "3 eV": 8.5, "5 eV": 6.3}, "plasmonic_quality_−ε1/ε2_at_633_nm": 0.24, "colour_CIELAB": {"L*": 76, "a*": 1, "b*": 8, "C*": 8}, "sunlight_absorbed_by_an_opaque_piece_percent": 44, "daylight_through_a_10_nm_film_percent": 33, "width_of_hyperbolic_range_eV": 0.0, "absorption_of_a_small_sphere_in_water_um2_per_um3": {"400 to 700 nm": 22, "700 to 1350 nm": 5.8}, "mean_interband_ε2_from_800_to_2500_nm": 35}, "structure": {"cell": {"a": 3.649, "b": 6.403, "c": 8.728}, "sites": [["Y", "2a", 0, 0, 0], ["Ni", "2d", 0.5, 0, 0.5], ["Ni", "8l", 0, 0.1891, 0.3467], ["P", "4j", 0.5, 0, 0.2536]], "relaxed_in": "r²SCAN", "starting_structure": "a calculated one from the Alexandria database"}, "ground_state": {"method": "r²SCAN", "program": "dft", "energy_above_hull_meV_per_atom": 9, "magnetic_order": "ferromagnetic", "kind_of_order_is_decided_in_this_method": false}, "notes_on_the_results": {"notes": ["The free electrons' plasma energy is 3.24 eV (3.0 along a, 3.2 along b and 3.5 along c). The plasmon is given for light polarised along c, where the crystal conducts best. That polarisation's ε₁ first rises through zero at 2.62 eV, but with an ε₂ of 8.4 that is too damped to count as a plasmon. The lowest zero that is sharp, or has little loss, is the plasmon at 19.11 eV.", "For light polarised along c, the ε₂ of the transitions between bands is already over 1 at 0.3 eV, the lowest energy that is looked at, so no onset is given. A clear window, in which it stays under 1 just above the plasmon, is looked for only where the plasmon lies under 5 eV.", "At 633 nm, by axis, ε is 1.8 + 15i along a, −8.1 + 17i along b and −4.4 + 13i along c. Depending on the polarisation, it reflects 47% along a, 62% along b and 55% along c, a contrast of 15 points.", "The absorption of a small sphere of it in water has no strong, clear peak between 0.5 and 5 eV, but rises to 51 μm² per μm³ by 5 eV. The sphere's plasmon needs ε₁ near −3.5 and a small ε₂.", "From 6.57 eV to 7.75 eV, ε₁ is negative for one polarisation and positive for another, and that is the widest of several such stretches. But to count as hyperbolic it has to be larger in size than ε₂ in both, and no such range is 0.05 eV wide. Within that stretch it comes nearest at 6.99 eV, where ε is −0.67 + 6.0i along a, −1.0 + 6.6i along b and 0.98 + 6.5i along c.", "The remaining notes are on the crystal's structure and ground state.", "The magnetic order is undecided, since the lowest states are too close to rank with confidence. DFT often gives a metal weak moments that the real one lacks, so this one's may not be real."]}, "run_times": {"this_property": ["r²SCAN single point with independent-particle optics (8 atoms, 864 k-points, 63 empty bands, k·p interpolation between the k-points, spin-polarised): 20 min on 16 vCPUs (AMD EPYC)."]}}